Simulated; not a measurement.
{"formula": "C5H5Cs", "space_group": "Pnma", "property": "Bader charges", "method": {"name": "r²SCAN+rVV10, with Bader's analysis of the density", "program": "our DFT code", "known_error": "In our tests on over 100 crystals, our DFT code's and VASP's mean charges of an element differed by 0.01 e in the median, and by about 0.3 e at most, in perchlorates, where our DFT code's match a calculation with all the electrons."}, "notes": ["A Bader charge is not an oxidation state: in a salt it's usually smaller, and in an alloy it also counts how the atoms share the space.", "Our own script averages the atoms' charges, and gives any maximum of the density on a bond between two like atoms of a non-metal or metalloid to those atoms.", "The remaining notes are on the crystal's structure and ground state.", "The gap in r²SCAN+rVV10 is typically 20 to 30% too narrow, by our tests."], "values": {"mean_charges_e": {"Cs": 0.83, "C": -0.17, "H": 0.0}, "mean_basin_volumes_Å3": {"Cs": 36.6, "C": 12.2, "H": 7.2}}, "structure": {"cell": {"a": 11.371, "b": 8.57, "c": 5.498}, "sites": [["Cs", "4c", 0.138, 0.25, 0.0188], ["C", "4c", 0.4265, 0.25, 0.0635], ["C", "8d", 0.1026, 0.6165, 0.7011], ["C", "8d", 0.1498, 0.6675, 0.9252], ["H", "4c", 0.4588, 0.25, 0.8786], ["H", "8d", 0.0904, 0.4975, 0.6394], ["H", "8d", 0.1796, 0.5954, 0.075]], "relaxed_in": "r²SCAN+rVV10", "starting_structure": "a measured one from the Crystallography Open Database"}, "ground_state": {"method": "r²SCAN+rVV10", "program": "our DFT code", "energy_above_hull_meV_per_atom": 49, "magnetic_order": "none"}, "notes_on_the_results": {"notes": ["The remaining notes are on the crystal's structure and ground state.", "Its volume ends 7% smaller than in the measured structure from which it began. The calculation leaves out thermal and zero-point expansion."]}, "run_times": {"this_property": ["Our DFT code, r²SCAN+rVV10 single point with Bader charges (44 atoms, 90 k-points): 18 s on 16 vCPUs (AMD EPYC)."]}}